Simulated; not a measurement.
{"series": "Fluorite oxides with 2 Mg on cation sites and 4 Ta on cation sites, in a cell of 32 formula units, stress-free", "what_changes": "the host", "about": "These values are gathered from the members' own records, and the series may have further members that aren't given here. A pair of members is compared in the methods that have both. The methods disagree on it if two put it in opposite orders, each by more than any stated margin, and it's otherwise too close to tell if one is within that margin. Signs are counted likewise. A percentage is null where the mean size is within the margin. Agreement between methods doesn't show that they're right.", "quantities": [{"quantity": "the monoclinic (P2₁/c) phase's energy over the polar phase's, in meV per formula unit", "methods_and_checks": ["DFT, from structures that the learned potential PET-MAD proposed. Each semilocal functional has its own relaxations, and any other method is a single point on those of r²SCAN+rVV10. The nearest checks against measurements follow, for r²SCAN+rVV10. The tetragonal phase's energy over the monoclinic's at 0 K, against the heats of that change in hot HfO2 and ZrO2: 28% too high on 2 values (mark 30%); the change is 98% off. This missed our marks. Whether the dopants with which one lab found a high remanent polarisation (Y, La, Sr, Ba, Nd, Sm and Er) favour polar over monoclinic HfO2, at 6.25%, more than those with a low one (Al, Ga, In, Mg, Co and Ni): 42 of 42 pairs go the right way. This met our marks. The order within either group wasn't tested. Which way HfO2's phases move with more Y, Sr, Ba, Mg or Ce, against experiment: 5 of 6 go the right way. This met our marks. The wrong one is Mg's."], "members": [{"member": "Hf0.5Zr0.5O2", "r²SCAN+rVV10": -51.6, "r²SCAN": -67.0, "PBEsol": -67.5, "LDA": -56.3, "HSE06": -77.0}, {"member": "HfO2", "r²SCAN+rVV10": -57.2, "r²SCAN": -73.1, "PBEsol": -72.0, "LDA": -61.7, "HSE06": -81.1}, {"member": "ZrO2", "r²SCAN+rVV10": -45.4, "r²SCAN": -60.2, "PBEsol": -62.2, "LDA": -50.3, "HSE06": -71.9}], "agreement": {"margin": 2.0, "all methods": {"on_each_member's_sign": {"agree": 3, "disagree": 0}, "on_each_pair's_order": {"agree": 3, "disagree": 0}}, "r²SCAN against r²SCAN+rVV10": {"on_each_member's_sign": {"agree": 3, "disagree": 0}, "on_each_pair's_order": {"agree": 3, "disagree": 0}, "mean_difference": -15.4, "mean_absolute_difference_as_percent_of_the_mean_size": 29.9, "mean_absolute_difference_in_changes_between_members_as_percent_of_their_mean_size": 9.3}, "PBEsol against r²SCAN+rVV10": {"on_each_member's_sign": {"agree": 3, "disagree": 0}, "on_each_pair's_order": {"agree": 3, "disagree": 0}, "mean_difference": -15.8, "mean_absolute_difference_as_percent_of_the_mean_size": 30.8, "mean_absolute_difference_in_changes_between_members_as_percent_of_their_mean_size": 16.9}, "LDA against r²SCAN+rVV10": {"on_each_member's_sign": {"agree": 3, "disagree": 0}, "on_each_pair's_order": {"agree": 3, "disagree": 0}, "mean_difference": -4.7, "mean_absolute_difference_as_percent_of_the_mean_size": 9.1, "mean_absolute_difference_in_changes_between_members_as_percent_of_their_mean_size": 3.4}, "HSE06 against r²SCAN+rVV10": {"on_each_member's_sign": {"agree": 3, "disagree": 0}, "on_each_pair's_order": {"agree": 3, "disagree": 0}, "mean_difference": -25.3, "mean_absolute_difference_as_percent_of_the_mean_size": 49.2, "mean_absolute_difference_in_changes_between_members_as_percent_of_their_mean_size": 22.0}}}, {"quantity": "the tetragonal (P4₂/nmc) phase's energy over the polar phase's, in meV per formula unit", "methods_and_checks": ["DFT, from structures that the learned potential PET-MAD proposed. Each semilocal functional has its own relaxations, and any other method is a single point on those of r²SCAN+rVV10. The nearest checks against measurements follow, for r²SCAN+rVV10. The tetragonal phase's energy over the monoclinic's at 0 K, against the heats of that change in hot HfO2 and ZrO2: 28% too high on 2 values (mark 30%); the change is 98% off. This missed our marks. Whether the dopants with which one lab found a high remanent polarisation (Y, La, Sr, Ba, Nd, Sm and Er) favour polar over monoclinic HfO2, at 6.25%, more than those with a low one (Al, Ga, In, Mg, Co and Ni): 42 of 42 pairs go the right way. This met our marks. The order within either group wasn't tested. Which way HfO2's phases move with more Y, Sr, Ba, Mg or Ce, against experiment: 5 of 6 go the right way. This met our marks. The wrong one is Mg's."], "members": [{"member": "Hf0.5Zr0.5O2", "note": "Its own record lists a doubt. The cell that is listed as tetragonal is so only on average. It has distorted with the cell's own period, and only 69% of the Hf and Zr that could have eight bonds keep them. An undistorted tetragonal phase would lie higher.", "r²SCAN+rVV10": 40.1, "r²SCAN": 39.8, "PBEsol": 37.4, "LDA": 30.8, "HSE06": 38.7}, {"member": "HfO2", "note": "Its own record lists a doubt. The cell that is listed as tetragonal is so only on average. It has distorted with the cell's own period, and only 58% of the Hf and Zr that could have eight bonds keep them. An undistorted tetragonal phase would lie higher.", "r²SCAN+rVV10": 57.2, "r²SCAN": 55.7, "PBEsol": 52.3, "LDA": 48.5, "HSE06": 51.6}, {"member": "ZrO2", "r²SCAN+rVV10": 24.9, "r²SCAN": 25.9, "PBEsol": 24.6, "LDA": 14.4, "HSE06": 26.6}], "agreement": {"margin": 2.0, "all methods": {"on_each_member's_sign": {"agree": 3, "disagree": 0}, "on_each_pair's_order": {"agree": 3, "disagree": 0}}, "r²SCAN against r²SCAN+rVV10": {"on_each_member's_sign": {"agree": 3, "disagree": 0}, "on_each_pair's_order": {"agree": 3, "disagree": 0}, "mean_difference": -0.267, "mean_absolute_difference_as_percent_of_the_mean_size": 2.3, "mean_absolute_difference_in_changes_between_members_as_percent_of_their_mean_size": 7.7}, "PBEsol against r²SCAN+rVV10": {"on_each_member's_sign": {"agree": 3, "disagree": 0}, "on_each_pair's_order": {"agree": 3, "disagree": 0}, "mean_difference": -2.63, "mean_absolute_difference_as_percent_of_the_mean_size": 6.5, "mean_absolute_difference_in_changes_between_members_as_percent_of_their_mean_size": 14.2}, "LDA against r²SCAN+rVV10": {"on_each_member's_sign": {"agree": 3, "disagree": 0}, "on_each_pair's_order": {"agree": 3, "disagree": 0}, "mean_difference": -9.5, "mean_absolute_difference_as_percent_of_the_mean_size": 23.3, "mean_absolute_difference_in_changes_between_members_as_percent_of_their_mean_size": 5.6}, "HSE06 against r²SCAN+rVV10": {"on_each_member's_sign": {"agree": 3, "disagree": 0}, "on_each_pair's_order": {"agree": 3, "disagree": 0}, "mean_difference": -1.77, "mean_absolute_difference_as_percent_of_the_mean_size": 7.1, "mean_absolute_difference_in_changes_between_members_as_percent_of_their_mean_size": 22.6}}}, {"quantity": "the polar phase's gap, in eV", "methods_and_checks": ["DFT, from structures that the learned potential PET-MAD proposed. Each semilocal functional has its own relaxations, and any other method is a single point on those of r²SCAN+rVV10. The gap counts a defect's level. The nearest checks against measurements follow. The HSE06 gap, against a film of Hf0.5Zr0.5O2: 6% too high on 1 value (mark 10%). This met our marks."], "members": [{"member": "Hf0.5Zr0.5O2", "r²SCAN+rVV10": 3.95, "r²SCAN": 3.99, "PBEsol": 3.48, "LDA": 3.44, "HSE06": 5.04}, {"member": "HfO2", "r²SCAN+rVV10": 3.93, "r²SCAN": 3.97, "PBEsol": 3.48, "LDA": 3.42, "HSE06": 5.03}, {"member": "ZrO2", "r²SCAN+rVV10": 3.93, "r²SCAN": 3.96, "PBEsol": 3.46, "LDA": 3.42, "HSE06": 5.01}], "agreement": {"margin": 0.03, "all methods": {"on_each_member's_sign": {"agree": 3, "disagree": 0}, "on_each_pair's_order": {"agree": 0, "disagree": 0, "too_close_to_tell": 3}}, "r²SCAN against r²SCAN+rVV10": {"on_each_member's_sign": {"agree": 3, "disagree": 0}, "on_each_pair's_order": {"agree": 0, "disagree": 0, "too_close_to_tell": 3}, "mean_difference": 0.0367, "mean_absolute_difference_as_percent_of_the_mean_size": 0.9, "mean_absolute_difference_in_changes_between_members_as_percent_of_their_mean_size": null}, "PBEsol against r²SCAN+rVV10": {"on_each_member's_sign": {"agree": 3, "disagree": 0}, "on_each_pair's_order": {"agree": 0, "disagree": 0, "too_close_to_tell": 3}, "mean_difference": -0.463, "mean_absolute_difference_as_percent_of_the_mean_size": 11.8, "mean_absolute_difference_in_changes_between_members_as_percent_of_their_mean_size": null}, "LDA against r²SCAN+rVV10": {"on_each_member's_sign": {"agree": 3, "disagree": 0}, "on_each_pair's_order": {"agree": 0, "disagree": 0, "too_close_to_tell": 3}, "mean_difference": -0.51, "mean_absolute_difference_as_percent_of_the_mean_size": 13.0, "mean_absolute_difference_in_changes_between_members_as_percent_of_their_mean_size": null}, "HSE06 against r²SCAN+rVV10": {"on_each_member's_sign": {"agree": 3, "disagree": 0}, "on_each_pair's_order": {"agree": 0, "disagree": 0, "too_close_to_tell": 3}, "mean_difference": 1.09, "mean_absolute_difference_as_percent_of_the_mean_size": 27.7, "mean_absolute_difference_in_changes_between_members_as_percent_of_their_mean_size": null}}}, {"quantity": "the barrier to uniform reversal by the tetragonal structure, in meV per formula unit", "methods_and_checks": ["DFT, from structures that the learned potential PET-MAD proposed. Each semilocal functional has its own relaxations, and any other method is a single point on those of r²SCAN+rVV10. A barrier is its top over the starting state, so it leaves out the larger climb from any lower structure on the way. Barriers have no measured values. The nearest checks against measurements follow, for r²SCAN+rVV10. The steepest slope of a uniform reversal's energy against its polarisation, on the route where it's least, against the coercive fields along c of (111) HfO2 films with Ce, Y or Zr: 7.7 times as large on 5 values (mark 50%). This missed our marks. Films switch by nuclei and moving walls."], "members": [{"member": "Hf0.5Zr0.5O2", "r²SCAN+rVV10": 55.9, "r²SCAN": 51.1, "PBEsol": 53.9, "LDA": 55.3, "HSE06": 49.4}, {"member": "HfO2", "r²SCAN+rVV10": 72.1, "r²SCAN": 70.3, "PBEsol": 68.0, "LDA": 70.9, "HSE06": 62.6}, {"member": "ZrO2", "r²SCAN+rVV10": 38.1, "r²SCAN": 35.4, "PBEsol": 38.5, "LDA": 36.4, "HSE06": 35.1}], "agreement": {"margin": 2.0, "all methods": {"on_each_member's_sign": {"agree": 3, "disagree": 0}, "on_each_pair's_order": {"agree": 3, "disagree": 0}}, "r²SCAN against r²SCAN+rVV10": {"on_each_member's_sign": {"agree": 3, "disagree": 0}, "on_each_pair's_order": {"agree": 3, "disagree": 0}, "mean_difference": -3.1, "mean_absolute_difference_as_percent_of_the_mean_size": 5.6, "mean_absolute_difference_in_changes_between_members_as_percent_of_their_mean_size": 8.8}, "PBEsol against r²SCAN+rVV10": {"on_each_member's_sign": {"agree": 3, "disagree": 0}, "on_each_pair's_order": {"agree": 3, "disagree": 0}, "mean_difference": -1.9, "mean_absolute_difference_as_percent_of_the_mean_size": 3.9, "mean_absolute_difference_in_changes_between_members_as_percent_of_their_mean_size": 13.2}, "LDA against r²SCAN+rVV10": {"on_each_member's_sign": {"agree": 3, "disagree": 0}, "on_each_pair's_order": {"agree": 3, "disagree": 0}, "mean_difference": -1.17, "mean_absolute_difference_as_percent_of_the_mean_size": 2.1, "mean_absolute_difference_in_changes_between_members_as_percent_of_their_mean_size": 3.2}, "HSE06 against r²SCAN+rVV10": {"on_each_member's_sign": {"agree": 3, "disagree": 0}, "on_each_pair's_order": {"agree": 3, "disagree": 0}, "mean_difference": -6.33, "mean_absolute_difference_as_percent_of_the_mean_size": 11.4, "mean_absolute_difference_in_changes_between_members_as_percent_of_their_mean_size": 19.1}}}, {"quantity": "the barrier to uniform reversal across the cation planes, in meV per formula unit", "methods_and_checks": ["DFT, from structures that the learned potential PET-MAD proposed. Each semilocal functional has its own relaxations, and any other method is a single point on those of r²SCAN+rVV10. A barrier is its top over the starting state, so it leaves out the larger climb from any lower structure on the way. Barriers have no measured values. The nearest checks against measurements follow, for r²SCAN+rVV10. The steepest slope of a uniform reversal's energy against its polarisation, on the route where it's least, against the coercive fields along c of (111) HfO2 films with Ce, Y or Zr: 7.7 times as large on 5 values (mark 50%). This missed our marks. Films switch by nuclei and moving walls."], "members": [{"member": "Hf0.5Zr0.5O2", "r²SCAN+rVV10": 153.0, "r²SCAN": 165.1, "PBEsol": 155.2, "LDA": 152.1, "HSE06": 182.7}, {"member": "HfO2", "r²SCAN+rVV10": 168.1, "r²SCAN": 180.8, "PBEsol": 168.4, "LDA": 165.2, "HSE06": 196.8}, {"member": "ZrO2", "r²SCAN+rVV10": 137.6, "r²SCAN": 149.6, "PBEsol": 141.6, "LDA": 137.9, "HSE06": 169.4}], "agreement": {"margin": 2.0, "all methods": {"on_each_member's_sign": {"agree": 3, "disagree": 0}, "on_each_pair's_order": {"agree": 3, "disagree": 0}}, "r²SCAN against r²SCAN+rVV10": {"on_each_member's_sign": {"agree": 3, "disagree": 0}, "on_each_pair's_order": {"agree": 3, "disagree": 0}, "mean_difference": 12.3, "mean_absolute_difference_as_percent_of_the_mean_size": 8.0, "mean_absolute_difference_in_changes_between_members_as_percent_of_their_mean_size": 2.3}, "PBEsol against r²SCAN+rVV10": {"on_each_member's_sign": {"agree": 3, "disagree": 0}, "on_each_pair's_order": {"agree": 3, "disagree": 0}, "mean_difference": 2.17, "mean_absolute_difference_as_percent_of_the_mean_size": 1.4, "mean_absolute_difference_in_changes_between_members_as_percent_of_their_mean_size": 12.1}, "LDA against r²SCAN+rVV10": {"on_each_member's_sign": {"agree": 3, "disagree": 0}, "on_each_pair's_order": {"agree": 3, "disagree": 0}, "mean_difference": -1.17, "mean_absolute_difference_as_percent_of_the_mean_size": 0.9, "mean_absolute_difference_in_changes_between_members_as_percent_of_their_mean_size": 10.5}, "HSE06 against r²SCAN+rVV10": {"on_each_member's_sign": {"agree": 3, "disagree": 0}, "on_each_pair's_order": {"agree": 3, "disagree": 0}, "mean_difference": 30.1, "mean_absolute_difference_as_percent_of_the_mean_size": 19.7, "mean_absolute_difference_in_changes_between_members_as_percent_of_their_mean_size": 10.2}}}, {"quantity": "the barrier on the lowest free path found, in meV per formula unit", "methods_and_checks": ["DFT, from structures that the learned potential PET-MAD proposed. Each semilocal functional has its own relaxations, and any other method is a single point on those of r²SCAN+rVV10. A barrier is its top over the starting state, so it leaves out the larger climb from any lower structure on the way. On a free path the rows of atoms needn't reverse in step, so its barrier depends on the cell's size. The main method is r²SCAN+rVV10. The other methods have only the saddle that is highest in the main one. Barriers have no measured values. The nearest checks against measurements follow, for r²SCAN+rVV10. The steepest slope of a uniform reversal's energy against its polarisation, on the route where it's least, against the coercive fields along c of (111) HfO2 films with Ce, Y or Zr: 7.7 times as large on 5 values (mark 50%). This missed our marks. Films switch by nuclei and moving walls."], "members": [{"member": "Hf0.5Zr0.5O2", "r²SCAN+rVV10": 46.0, "r²SCAN": 40.4, "PBEsol": 43.5, "LDA": 45.2}, {"member": "HfO2", "note": "Its own record lists a doubt. On the free path HSE06 has only a point at the r²SCAN+rVV10 top, and is much lower there. Its own top may lie elsewhere on that path and be higher. The free path's top lies at 0.86 eV a cell in PET-MAD and 1.72 in r²SCAN+rVV10, where an atom has moved 0.23 Å from the path. So the search is a poor guide here, and it wasn't tested that this saddle still joins the two states.", "r²SCAN+rVV10": 53.8, "r²SCAN": 29.9, "PBEsol": 53.6, "LDA": 54.7, "HSE06": 12.3}, {"member": "ZrO2", "r²SCAN+rVV10": 32.8, "r²SCAN": 31.9, "PBEsol": 32.3, "LDA": 24.2, "HSE06": 33.9}]}, {"quantity": "the polarisation that reverses by the tetragonal structure, in μC/cm²", "methods_and_checks": ["DFT, from structures that the learned potential PET-MAD proposed. Each semilocal functional has its own relaxations, and any other method is a single point on those of r²SCAN+rVV10. The nearest checks against measurements follow, for r²SCAN+rVV10. The polarisation by the tetragonal route, against spontaneous ones inferred from Y-doped HfO2 films: 12% off on 3 values (mark 20%). This met our marks. That polarisation, against √3 times the remanent one of (111) HfO2 films with Ce, Y or Zr: 2.1 times as large on 5 values (mark 20%); the changes are 46% off; 2 of 2 go the right way. This missed our marks. A remanent value counts only the part of a film that is polar and switches."], "members": [{"member": "Hf0.5Zr0.5O2", "r²SCAN+rVV10": 52.2, "r²SCAN": 49.6, "PBEsol": 53.0, "LDA": 55.8}, {"member": "HfO2", "r²SCAN+rVV10": 52.8, "r²SCAN": 50.1, "PBEsol": 53.1, "LDA": 56.0}, {"member": "ZrO2", "r²SCAN+rVV10": 51.9, "r²SCAN": 48.9, "PBEsol": 52.8, "LDA": 55.4}], "agreement": {"margin": 0.3, "all methods": {"on_each_member's_sign": {"agree": 3, "disagree": 0}, "on_each_pair's_order": {"agree": 0, "disagree": 0, "too_close_to_tell": 3}}, "r²SCAN against r²SCAN+rVV10": {"on_each_member's_sign": {"agree": 3, "disagree": 0}, "on_each_pair's_order": {"agree": 2, "disagree": 0, "too_close_to_tell": 1}, "mean_difference": -2.77, "mean_absolute_difference_as_percent_of_the_mean_size": 5.3, "mean_absolute_difference_in_changes_between_members_as_percent_of_their_mean_size": 44.4}, "PBEsol against r²SCAN+rVV10": {"on_each_member's_sign": {"agree": 3, "disagree": 0}, "on_each_pair's_order": {"agree": 0, "disagree": 0, "too_close_to_tell": 3}, "mean_difference": 0.667, "mean_absolute_difference_as_percent_of_the_mean_size": 1.3, "mean_absolute_difference_in_changes_between_members_as_percent_of_their_mean_size": 66.7}, "LDA against r²SCAN+rVV10": {"on_each_member's_sign": {"agree": 3, "disagree": 0}, "on_each_pair's_order": {"agree": 1, "disagree": 0, "too_close_to_tell": 2}, "mean_difference": 3.43, "mean_absolute_difference_as_percent_of_the_mean_size": 6.6, "mean_absolute_difference_in_changes_between_members_as_percent_of_their_mean_size": 44.4}}}, {"quantity": "the polarisation that reverses across the cation planes, in μC/cm²", "methods_and_checks": ["DFT, from structures that the learned potential PET-MAD proposed. Each semilocal functional has its own relaxations, and any other method is a single point on those of r²SCAN+rVV10. The nearest checks against measurements follow, for r²SCAN+rVV10. The polarisation by the tetragonal route, against spontaneous ones inferred from Y-doped HfO2 films: 12% off on 3 values (mark 20%). This met our marks. That polarisation, against √3 times the remanent one of (111) HfO2 films with Ce, Y or Zr: 2.1 times as large on 5 values (mark 20%); the changes are 46% off; 2 of 2 go the right way. This missed our marks. A remanent value counts only the part of a film that is polar and switches."], "members": [{"member": "Hf0.5Zr0.5O2", "r²SCAN+rVV10": 69.5, "r²SCAN": 71.3, "PBEsol": 69.2, "LDA": 68.7}, {"member": "HfO2", "r²SCAN+rVV10": 70.0, "r²SCAN": 71.9, "PBEsol": 69.8, "LDA": 69.3}, {"member": "ZrO2", "r²SCAN+rVV10": 69.2, "r²SCAN": 71.1, "PBEsol": 68.9, "LDA": 68.3}], "agreement": {"margin": 0.3, "all methods": {"on_each_member's_sign": {"agree": 3, "disagree": 0}, "on_each_pair's_order": {"agree": 2, "disagree": 0, "too_close_to_tell": 1}}, "r²SCAN against r²SCAN+rVV10": {"on_each_member's_sign": {"agree": 3, "disagree": 0}, "on_each_pair's_order": {"agree": 2, "disagree": 0, "too_close_to_tell": 1}, "mean_difference": 1.87, "mean_absolute_difference_as_percent_of_the_mean_size": 2.7, "mean_absolute_difference_in_changes_between_members_as_percent_of_their_mean_size": 12.5}, "PBEsol against r²SCAN+rVV10": {"on_each_member's_sign": {"agree": 3, "disagree": 0}, "on_each_pair's_order": {"agree": 2, "disagree": 0, "too_close_to_tell": 1}, "mean_difference": -0.267, "mean_absolute_difference_as_percent_of_the_mean_size": 0.4, "mean_absolute_difference_in_changes_between_members_as_percent_of_their_mean_size": 12.5}, "LDA against r²SCAN+rVV10": {"on_each_member's_sign": {"agree": 3, "disagree": 0}, "on_each_pair's_order": {"agree": 2, "disagree": 0, "too_close_to_tell": 1}, "mean_difference": -0.8, "mean_absolute_difference_as_percent_of_the_mean_size": 1.1, "mean_absolute_difference_in_changes_between_members_as_percent_of_their_mean_size": 25.0}}}]}